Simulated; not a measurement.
{"formula": "SmCuO2", "space_group": "R-3m", "property": "quasiparticle band gap", "method": {"name": "G₀W₀ from r²SCAN with our DFT code's correction for the incomplete basis, without phonons or spin–orbit coupling", "program": "Our DFT code, with the basis correction from", "known_error": "In our tests on 40 compounds of Cu, G₀W₀ from r²SCAN with the basis correction and the self-energy's diagonal alone missed 26 measured band gaps by 0.3 eV on average (by 14% in the median) and by 0.8 at worst, and was too wide in 6 and too narrow in 20. It lay from 0.19 eV below to 0.78 eV above the 14 measured optical gaps, which excitons can lower, and differed from them by 7% in the median. Spin–orbit coupling was included in those tests."}, "notes": ["Excitons absorb light below this gap: by some tens of meV in a covalent semiconductor, by up to several tenths of an eV in an oxide, and by 1 to 4 eV where molecular ions or separate groups, such as NO₂⁻ or VO₄³⁻, hold them.", "Coordinates of k are in the reciprocal axes of the conventional cell.", "The remaining notes are on the crystal's structure and ground state.", "Sm is calculated as trivalent, with its 4f electrons held in the core, so their moment and levels are left out. Its PAW file is pslibrary's, regenerated with an added f projector that was set by agreement with VASP.", "r²SCAN binds monovalent Cu in oxides too weakly against divalent Cu and the metal, by about 0.1 eV for each Cu atom in our test against measurement. So it makes Cu₂O unstable against CuO and Cu, though the real one is stable. Sm's empty 4f level may really lie below the conduction band, and narrow the gap."], "structure": {"cell": {"a": 3.664, "c": 17.006}, "sites": [["Sm", "3a", 0, 0, 0], ["Cu", "3b", 0, 0, 0.5], ["O", "6c", 0, 0, 0.3941]], "relaxed_in": "r²SCAN", "starting_structure": "a measured one from the Crystallography Open Database"}, "values": {"band_gap_eV": 4.09, "gap_type": "indirect", "valence_top_at": "near k = (0.33, 0.33, 0.5)", "conduction_bottom_at": "zone-boundary point k = (0.5, 0, 0.5)", "least_direct_gap_eV": 4.28, "least_direct_gap_at": "zone-boundary point k = (0.5, 0, 0.5)", "numerical_error_eV": 0.27, "quasiparticle_weight_at_valence_top": 0.69, "quasiparticle_weight_at_conduction_bottom": 0.8, "gap_between_the_same_states_in_r²SCAN_eV": 2.82, "gap_between_the_same_states_with_bare_exchange_eV": null}, "ground_state": {"method": "r²SCAN", "program": "our DFT code", "energy_above_hull_meV_per_atom": 35, "band_gap_eV": 2.77, "magnetic_order_without_4f_moments": "none"}, "notes_on_the_results": {"notes": ["In r²SCAN the valence-band top lies elsewhere, at the zone-boundary point k = (0, 0, 1.5). G₀W₀ puts the band there 0.23 eV below its own top.", "On 108 k-points, with the screening and the empty bands cut off at 100 eV, G₀W₀'s gap is an unconverged 3.57 eV between the final edge states. Extrapolating the mesh, from 32 and 108 points, changes that by 0.00 eV. Our DFT code's own correction for the incomplete basis, taken from two further runs on that finer mesh, one without it and one with it and with the program's own choice of bands and screening cutoff, changes it by +0.52 eV. An edge lies between the mesh's points, where the correction is interpolated. The numerical error is about ±0.27 eV, mostly from the basis. The basis's share of that error isn't measured for this crystal, but is taken as 40% of the correction, and at least 0.25 eV.", "An edge lies at a k-point that only the coarser mesh has, so the gap with bare exchange isn't given.", "The compact d levels of Cu converge very slowly with the basis in GW, so where they form a band edge, the gap rests on our DFT code's correction for that basis, and may be off by a few tenths of an eV.", "The 4f electrons of Sm are held in the core, so this is the gap between the other bands, and any 4f level inside it is missed.", "As is usual, this G₀W₀ takes only the self-energy's diagonal, and linearises the quasiparticle equation. The weights Z are from the runs without the basis correction.", "Our DFT code gives the quasiparticle levels and their correction for the basis, and our own scripts extrapolate them in k-points and interpolate them onto a denser mesh of k-points."]}, "run_times": {"this_property": ["Our DFT code, G₀W₀@r²SCAN quasiparticle energies with their ground state, 2 runs (4 atoms, 171 bands, 100 eV screening cutoff): 9 s (32 k-points) and 21 s (108 k-points) on 4 vCPUs (Intel Xeon).", "Our DFT code, r²SCAN single point with band energies (4 atoms, 196 k-points, bands at 14 k-points): 5 s on 4 vCPUs (Intel Xeon).", "Our DFT code, G₀W₀@r²SCAN quasiparticle energies without the basis correction, with their ground state (4 atoms, 108 k-points, 171 bands, 100 eV screening cutoff): 15 s on 4 vCPUs (Intel Xeon).", "Our DFT code, G₀W₀@r²SCAN quasiparticle energies with the basis correction, with their ground state (4 atoms, 108 k-points, 130 bands, 100 eV screening cutoff): 14 s on 4 vCPUs (Intel Xeon).", "Together these used 4.3 vCPU-minutes."]}}